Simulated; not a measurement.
{"material": "amorphous Si₁O₁.₇₁N₀.₁₉ on monolayer WSe₂", "family": "amorphous insulators on monolayer channels", "design": {"channel": "WSe2", "host": "Si", "guest": null, "share": 0.3, "nitrogen": 0.1}, "what": "band alignment of amorphous Si₁O₁.₇₁N₀.₁₉ and monolayer WSe₂, as the mean of 16 stacks", "method": "A stack is periodic, with one perfect trigonal prismatic sheet of 12 formula units between the two faces of a film of the insulator. The film was melted and quenched alone by the learned potential PET-MAD, with every mass set to 25 u, and four hydrogens on each face, which extra anions balance (two H₂O in an oxide). Restraints kept it within 21 Å, the anions apart, and each hydrogen on an anion near its face. That potential, with D3's dispersion, laid the sheet on the film and set the stack's height. Then r²SCAN+rVV10 relaxed its atoms for up to about eight steps at Γ, and r²SCAN at one other k-point lined up the sheet and the film's middle by the potentials at their atoms. The insulator's edges are medians over 6 cells of the glass alone, which PET-MAD quenched and r²SCAN relaxed. They are from PBE0 with 1/ε∞ of exact exchange, in one snapshot of PET-MAD's zero-point and 300 K vibrations. The sheet is cut from the 2H crystal, as r²SCAN+rVV10 relaxes that. Its edges are the free sheet's in HSE06, each moved as spin–orbit coupling moves r²SCAN's. The code is our DFT code, but for the crystal, the spin–orbit shifts and the glass's ε∞, which are VASP's. The optical permittivity is from r²SCAN in VASP.", "check_against_measurements": {"summary": "This method failed its check, against 20 barriers for holes by photoemission on MoS₂ and WS₂ of one or more layers. A change of insulator was 1.31 eV off (root mean square), where 0.5 was allowed and predicting no change gives 1.28. The values were 1.0 eV off, and the worst, one each of TiO₂ and ZnO, 2.5 eV. Three changes of channel on silica were 0.95 eV off, against 0.57. Six conduction edges by internal photoemission were from 0.4 eV too low to 1.4 eV too high. These figures are from before hydrogen was tethered to the anions in the melt. The channel's gap, which the barrier for electrons subtracts, is unchecked, as are the density, the permittivity and the bonds.", "properties": {}}, "caveats": ["The barriers rest on the dipoles of the film's faces, which the potential and the assumed amount of hydrogen set, and the standard errors leave that out. The potential feels no long-range field, and nothing keeps a film unpolarised. So a stack's barriers are for the film's middle, between faces whose own can differ by 2 eV. An insulator that is grown on a sheet may meet it quite differently, and its screening of the sheet's gap isn't included.", "A stack has a gap if r²SCAN gives it over 0.3 eV at its one k-point. The others are averaged in, and the mean is unsound if they are the majority.", "By our own rule, a cell is partly crystallised if its cations' strongest Bragg peak is over half a perfect crystal's. Glassy ones have 0.15 to 0.4 of it, and some lie between.", "The hybrid's gaps of these glasses can miss those of real films by about 2 eV either way. Silica's is 9.9 eV against a measured 8.9 (Afanas'ev and Stesmans, 2000).", "The quick quench leaves defects in some films, such as molecules of water, or silicon with under four anions."], "against_photoemission": "This very pair wasn't compared. In the check's SiO₂ on multilayer WSe₂, the insulator's conduction edge over the channel's valence edge is 0.41 eV below one group's measured value. Nitrogen moves the valence edge, and this design may miss by another amount.", "percent_of_stacks_with_a_gap": 100.0, "channel_gap_ev": 1.763, "values": {"electron_barrier_ev": 2.07, "hole_barrier_ev": 4.713, "insulator_gap_ev": 8.546, "density_g_cm3": 2.292, "optical_permittivity": 2.27}, "standard_errors_of_sampling": {"electron_barrier_ev": 0.172, "hole_barrier_ev": 0.232, "insulator_gap_ev": 0.257, "density_g_cm3": 0.049, "optical_permittivity": 0.028}, "standard_deviation_between_stacks_ev": 0.595, "with_the_glass_edges_from": {"r2scan": {"electron_barrier_ev": 0.975, "hole_barrier_ev": 2.495}, "hse06": {"electron_barrier_ev": 1.242, "hole_barrier_ev": 3.268}, "dielectric_dependent_pbe0_at_rest": {"electron_barrier_ev": 2.22, "hole_barrier_ev": 4.792}}, "partly_crystallised_but_counted_with_the_rest": {"stacks": "0 of 16", "cells_of_the_glass": "0 of 6"}, "estimate_for_four_sheets": {"how": "No such stack was calculated. Four free sheets' edges are placed by the potentials at their outermost sheet's atoms, in the monolayer's line-up. They are from a 6×6 k-mesh, which can widen the gap by about 0.1 eV.", "electron_barrier_ev": 2.186, "hole_barrier_ev": 4.77, "channel_gap_ev": 1.59}, "definitions": "The barrier for holes is the channel's valence edge less the insulator's, and that for electrons is the insulator's conduction edge less the channel's. By our own rule, the glass's valence edge passes over one filled level for every 20 anions, which in oxides usually puts it 0.2 to 0.7 eV under the highest, and with nitrogen can put it further. Its conduction edge passes over up to as many empty levels that are spread over fewer than ten atoms.", "run_times": ["r²SCAN and HSE06 on the channel in our DFT code, 2 runs (3 to 12 atoms): 24 to 45 s each on 16 vCPUs (AMD EPYC, Intel Xeon).", "melt, quench and vibrations of the glass with PET-MAD, 6 runs (119 atoms): 1,652 to 2,579 s each on 4 vCPUs (AMD EPYC).", "r²SCAN relaxation of the glass in our DFT code, 6 runs (119 atoms): 101 to 241 s each on 16 vCPUs (AMD EPYC, Intel Xeon).", "levels of the glass in our DFT code, once with HSE06 and twice with dielectric-dependent PBE0, 6 runs (119 atoms): 208 to 285 s each on 16 vCPUs (AMD EPYC).", "melt and quench of the film with PET-MAD, 16 runs (151 atoms): 2,203 to 2,420 s each on 4 vCPUs (AMD EPYC).", "relaxation of the sheet on the film with PET-MAD and D3, 16 runs (187 atoms): 458 to 989 s each on 4 vCPUs (AMD EPYC).", "r²SCAN+rVV10 relaxation of the stack in our DFT code, 16 runs (187 atoms): 73 to 184 s each on 16 vCPUs (AMD EPYC, Intel Xeon)."]}